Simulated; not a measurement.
{"formula": "Cu2NiO2", "space_group": "C2/c", "property": "relaxed structure and formation energy", "method": {"name": "r²SCAN+U (U = 2.4 eV on Ni)", "program": "dft", "known_error": "On oxides and halides with a U in our tests, it missed measured formation enthalpies by 0.03 eV per atom and volumes by 1% on average. Its competing phases and elements may have used any of our builds. Put on one zero, their energies agreed within 0.13 meV per atom in nine of ten, but about one magnetic run in fifty ended in another state."}, "notes": ["A learned potential took the relaxation's first steps, and DFT finished it. No distortion of lower symmetry was looked for, except any that an order of spins or orbitals brings, so the crystal may be unstable against one.", "The hull is built from a list of measured and predicted phases of these elements, in the same method. Most of those were relaxed by a learned potential and then loosely by DFT, which in a few left the potential's cell as it was.", "The energies of the metals with a U, and of O₂, F₂ and Cl₂, each have a shift that is fitted to measured formation enthalpies.", "A label such as Cu1 counts that element's sites, in the structure's order.", "The formation energy is relative to fcc Cu, Ni's fitted energy and O₂'s fitted energy.", "r²SCAN binds monovalent Cu in oxides too weakly against divalent Cu and the metal, by about 0.1 eV for each Cu atom in our test against measurement. So it makes Cu₂O unstable against CuO and Cu, though the real one is stable.", "Its gap is called direct or indirect in the zone of the magnetic cell, which is twice as large as the crystal's primitive cell and folds its bands.", "In our tests on oxides of divalent Mn or Ni, the gap in r²SCAN with a U was mostly too narrow, by up to 1.8 eV.", "r²SCAN+U can choose the wrong magnetic order, or give one to a crystal that really has none."], "caution": "Some of these results are doubtful; see the notes after them.", "structure": {"cell": {"a": 7.526, "b": 8.29, "c": 5.3, "beta": 130.69}, "sites": [["Cu", "4a", 0, 0, 0], ["Cu", "4c", 0.25, 0.25, 0], ["Ni", "4e", 0, 0.4294, 0.25], ["O", "8f", 0.1989, 0.4183, 0.7332]], "relaxed_in": "r²SCAN+U (U = 2.4 eV on Ni)", "before_relaxation": {"source": "a calculated one from the Alexandria database", "space_group": "C2/c", "cell": {"a": 7.671, "b": 8.327, "c": 5.386, "beta": 131.13}, "sites": [["Cu", "4a", 0, 0, 0], ["Cu", "4c", 0.25, 0.25, 0], ["Ni", "4e", 0, 0.4325, 0.25], ["O", "8f", 0.1994, 0.4182, 0.7318]]}}, "values": {"formation_energy_eV_per_atom": -0.663, "energy_above_hull_meV_per_atom": 168, "band_gap_eV": 0.92, "gap_is_direct": false, "least_direct_gap_eV": 0.97, "density_g_per_cm3": 5.77, "volume_Å3_per_atom": 12.54, "magnetic_order": "antiferromagnetic", "kind_of_order_is_decided_in_this_method": true, "net_moment_μB_per_formula_unit": 0.0, "dimensions_of_bonding": 3, "is_polar": false, "nearest_neighbours_Å": {"Cu–O": 1.84, "Ni–O": 1.95}, "neighbours": {"Cu1": "2 O at 1.85 Å (180° apart) and 6 Cu (2 at 2.65, 2 at 2.80 and 2 at 2.89 Å)", "Cu2": "2 O at 1.84 Å (180° apart) and 6 Cu (2 at 2.80, 2 at 2.86 and 2 at 2.89 Å)", "Ni": "4 O (2 at 1.95 and 2 at 2.00 Å) [NiO₄, with angles of 86, 98, 102 and 175°]", "O": "2 Cu at 1.84 and 1.85 Å and 2 Ni at 1.95 and 2.00 Å"}, "shortest_distances_of_other_pairs_Å": {"Ni–Ni": 2.9, "Cu–Ni": 3.02}, "lowest_mixture_of_other_formulas": [{"formula": "CuO", "space_group": "C2/c", "share_of_atoms": 0.4, "formation_energy_eV_per_atom": -0.845, "structure_is_from": "the Materials Project"}, {"formula": "NiO", "space_group": "Fm-3m", "share_of_atoms": 0.4, "formation_energy_eV_per_atom": -1.234, "structure_is_from": "the Materials Project"}, {"formula": "Cu", "share_of_atoms": 0.2}], "energy_above_that_mixture_meV_per_atom": 168}, "notes_on_the_results": {"notes": ["Through its 4 O, Ni shares edges with 2 Ni. That count leaves out Cu.", "Another structure of this formula, one built by analogy with a form of Ag₂NiO₂, in space group R-3m, lies 8 meV per atom below the crystal. That structure has a formation energy of −0.672 eV per atom and 9.8 Å³ per atom, and is listed with 5 atoms in its primitive cell. On its own mesh of k-points, that structure's gap is zero in r²SCAN+U (a full calculation may find another magnetic order, and a gap that differs by about 1 eV).", "Occupations of the d shells' natural orbitals, out of 1 for each spin, with U = 2.4 eV on Ni: Ni, majority 1.00 × 3, 0.99, 0.98 and minority 1.00 × 2, 0.99, 0.19, 0.15.", "The electrons with a U may settle in several states, and this is the lowest that a search found in this cell."]}, "run_times": {"relaxation_and_ground_state": ["The learned potential PET-OMat, first guess at the structure, which DFT may not use (10 atoms): 7 s on 4 vCPUs (Intel Xeon).", "r²SCAN+U single point, 6 runs (spin-polarised): from 7 s (10 atoms, 75 k-points) to 44 s (10 atoms, 384 k-points) on 4 vCPUs, summing to 2.0 min.", "r²SCAN+U single point (10 atoms, 300 k-points, spin-polarised): 16 s on 16 vCPUs (AMD EPYC).", "r²SCAN+U search for the lowest filling of the orbitals, 2 runs (spin-polarised, light settings): 9 s (20 atoms, 12 k-points) and 30 s (10 atoms, 3×3×3 k-mesh) on 4 vCPUs (Intel Xeon 6975P-C).", "r²SCAN+U relaxation (10 atoms, 150 k-points, spin-polarised, 6 steps): 35 s on 4 vCPUs (Intel Xeon 6975P-C).", "r²SCAN+U single point, 7 runs (10 atoms, light settings): from 11 s (150 k-points) to 23 s (150 k-points, spin-polarised) on 4 vCPUs (AMD EPYC), summing to 2.1 min.", "r²SCAN+U single point, 9 runs (spin-polarised, light settings): from 11 s (20 atoms, 72 k-points) to 36 s (40 atoms, 48 k-points) on 16 vCPUs (AMD EPYC), summing to 2.8 min.", "r²SCAN+U single point with band energies, 3 runs (20 atoms, 150 k-points, spin-polarised): from 32 s (bands at 9 k-points) to 10 min (bands at 174 k-points) on 4 vCPUs, summing to 13 min.", "Together these used 2.0 vCPU-hours."]}}